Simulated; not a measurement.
{"formula": "CoNi4Ir2", "space_group": "C2/m", "property": "Bader charges", "method": {"name": "r²SCAN, with Bader's analysis of the density", "program": "our DFT code", "known_error": "In our tests on over 100 crystals, our DFT code's and VASP's mean charges of an element differed by 0.01 e in the median, and by about 0.3 e at most, in perchlorates, where our DFT code's match a calculation with all the electrons."}, "notes": ["A Bader charge is not an oxidation state: in a salt it's usually smaller, and in an alloy it also counts how the atoms share the space.", "Our own script averages the atoms' charges, and gives any maximum of the density on a bond between two like atoms of a non-metal or metalloid to those atoms.", "Electrons between the atoms, as in an electride, count as an atom's unless the density has a maximum there.", "The values leave out spin–orbit coupling.", "The remaining notes are on the crystal's structure and ground state.", "r²SCAN puts the magnetic metals Cr, Fe and Co too low in energy beside many of their compounds, so one that has been made can seem unstable, most of all where that element is among its competing phases.", "r²SCAN can give a metal moments that are too large, or that the real one lacks, and can choose the wrong order."], "values": {"mean_charges_e": {"Co": 0.46, "Ni": 0.13, "Ir": -0.49}, "mean_basin_volumes_Å3": {"Co": 9.6, "Ni": 10.4, "Ir": 15.9}}, "structure": {"cell": {"a": 8.005, "b": 3.657, "c": 5.73, "beta": 98.87}, "sites": [["Co", "2a", 0, 0, 0], ["Ni", "4i", 0.141, 0, 0.43], ["Ni", "4i", 0.4306, 0, 0.2927], ["Ir", "4i", 0.2858, 0, 0.8476]], "relaxed_in": "r²SCAN", "starting_structure": "a calculated one from the Alexandria database"}, "ground_state": {"method": "r²SCAN", "program": "our DFT code", "energy_above_hull_meV_per_atom": 33, "magnetic_order": "ferromagnetic"}, "run_times": {"this_property": ["Our DFT code, r²SCAN single point with Bader charges (7 atoms, 1,296 k-points, spin-polarised): 62 s on 16 vCPUs (AMD EPYC)."]}}